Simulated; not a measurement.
{"formula": "La3Rh2Ir7", "space_group": "R-3m", "property": "plasma frequency and Fermi velocity", "method": {"name": "r²SCAN", "program": "The DFT code and BoltzTraP2 26.3.1", "known_error": "In our tests on 28 metals, its plasma frequencies missed the measured ones by 13% in the median and were mostly too high, most of all in the magnets Fe and FeSn, at 1.7 and 2.6 times the measured."}, "notes": ["BoltzTraP2 interpolated the bands from 663 irreducible k-points. The sums over the Fermi surface are at 300 K, without spin–orbit coupling. The plasma frequency is Drude's, unscreened. All electrons are taken to have one mean free path λ, which isn't calculated. Correlations that make electrons heavier are left out."], "structure": {"cell": {"a": 5.361, "c": 26.585}, "sites": [["La", "3a", 0, 0, 0], ["La", "6c", 0, 0, 0.1395], ["Rh", "6c", 0, 0, 0.3319], ["Ir", "3b", 0, 0, 0.5], ["Ir", "18h", 0.165, 0.835, 0.4137]], "relaxed_in": "r²SCAN", "starting_structure": "a calculated one from the Alexandria database"}, "values": {"plasma_frequency_eV": 3.16, "rms_fermi_velocity_1e5_m_per_s": 2.81, "resistivity_times_mean_free_path_1e-16_ohm_m2": 15.0, "lowest_plasma_frequency_eV": 3.05, "highest_plasma_frequency_eV": 3.21, "resistivity_times_mean_free_path_along_best_axis_1e-16_ohm_m2": 14.2, "resistivity_times_mean_free_path_along_worst_axis_1e-16_ohm_m2": 16.7}, "ground_state": {"method": "r²SCAN", "program": "dft", "energy_above_hull_meV_per_atom": 0, "magnetic_order": "none"}, "notes_on_the_results": {"notes": ["The plasma frequency is 3.21 eV in the ab plane and 3.05 along c, with a root mean square of 3.16. On their own k-mesh, these sums have 0.89 states per eV and atom at the Fermi level.", "The resistivity times λ is 14.2 × 10⁻¹⁶ Ω m² in the ab plane and 16.7 along c, with a harmonic mean of 15.0."]}, "run_times": {"this_property": ["r²SCAN single point with band energies (12 atoms, 242 k-points, bands at 48 k-points): 21 s on 4 vCPUs (AMD EPYC).", "r²SCAN single point with band energies, 6 runs (12 atoms, 242 k-points): from 15 s (bands at 98 k-points) to 51 s (bands at 663 k-points) on 16 vCPUs (AMD EPYC), summing to 3.1 min.", "BoltzTraP2, band interpolation and Boltzmann transport, 4 runs (12 atoms, 8 bands): from 3 s (48 irreducible k-points) to 5 s (663 irreducible k-points) on 4 vCPUs (AMD EPYC), summing to 15 s.", "Together these used 52 vCPU-minutes."]}}